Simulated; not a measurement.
{"material": "amorphous Si₇₀Ca₂₄Al₆ oxynitride with 68% N", "nominal_atomic_percent": {"Al": 2.62, "Ca": 10.48, "N": 38.32, "O": 18.03, "Si": 30.55}, "how_its_cells_were_made": "The learned potential PET-MAD-S 1.6 cooled 6 melts of about 101 atoms (starting temperature 3500 to 4100 K) at 77 to 91 K/ps, with its pressure corrected to DFT's, to 45% of their starting temperature, and then to 300 K in a few ps. VASP, in r²SCAN+rVV10 without spin, then relaxed each glass's atoms and volume at 0 K. Springs kept the hot anions from pairing. So fast a quench leaves more disorder than a real glass has, and the composition may really crystallise or unmix.", "cell": "Number 6 of 6. One cell's values scatter about the glass's.", "atoms_in_the_cell": {"Al": 3, "Ca": 10, "N": 39, "O": 18, "Si": 31}, "structure": {"method": "A learned potential's quench, last relaxed in r²SCAN+rVV10 by our DFT code.", "cubic_cell_side_angstrom": 10.827, "positions_angstrom": {"Al": [[8.59, 7.64, 1.33], [6.21, 10.3, 8.51], [2.87, 4.08, 10.38]], "Ca": [[4.87, 9.35, 0.78], [3.63, 0.96, 6.8], [10.73, 5.0, 10.76], [9.75, 8.04, 8.99], [7.86, 3.02, 1.96], [9.42, 8.65, 4.58], [10.54, 1.26, 4.11], [3.74, 2.0, 1.82], [3.23, 6.82, 4.78], [5.66, 6.63, 8.48]], "N": [[7.41, 9.85, 5.13], [0.05, 8.29, 6.61], [1.78, 2.67, 3.54], [3.35, 9.52, 2.86], [7.18, 7.03, 6.09], [0.86, 10.12, 1.7], [3.16, 0.15, 0.34], [4.76, 2.87, 4.03], [4.66, 5.6, 6.48], [8.68, 3.99, 10.55], [1.1, 9.57, 9.63], [2.65, 8.25, 0.3], [7.28, 1.33, 3.88], [9.09, 10.34, 2.92], [5.54, 4.13, 1.77], [6.04, 5.63, 3.99], [0.86, 9.87, 4.46], [6.45, 1.68, 6.22], [6.01, 10.13, 2.54], [3.36, 4.89, 3.69], [10.19, 7.84, 2.3], [8.12, 2.37, 8.23], [4.84, 7.03, 1.88], [5.5, 8.98, 7.26], [9.06, 9.27, 0.36], [0.96, 6.63, 9.31], [3.5, 5.58, 0.37], [8.15, 10.41, 8.5], [8.2, 6.17, 8.57], [3.19, 7.47, 8.4], [6.34, 5.89, 10.51], [7.33, 4.5, 6.35], [9.27, 0.92, 6.13], [3.89, 2.6, 10.35], [5.32, 8.26, 4.44], [4.59, 0.28, 4.8], [5.04, 0.89, 8.9], [5.41, 3.47, 8.02], [2.88, 4.58, 8.52]], "O": [[3.35, 10.05, 8.35], [2.14, 1.31, 8.88], [10.45, 0.9, 8.67], [8.46, 1.13, 10.73], [3.16, 3.24, 6.12], [2.05, 7.06, 2.53], [10.19, 2.78, 2.39], [2.81, 8.81, 6.1], [0.3, 5.15, 2.32], [0.48, 6.71, 4.47], [6.56, 9.79, 10.24], [1.26, 10.73, 6.95], [6.53, 2.63, 10.44], [1.62, 5.99, 6.61], [9.75, 5.81, 6.34], [1.54, 3.52, 0.79], [8.99, 6.47, 0.16], [7.42, 7.52, 2.6]], "Si": [[6.16, 5.62, 5.67], [3.77, 8.81, 7.48], [8.24, 5.86, 6.95], [3.06, 3.41, 4.41], [7.44, 10.51, 3.29], [1.21, 9.38, 6.03], [8.08, 2.56, 9.92], [1.8, 9.83, 3.12], [1.93, 9.86, 0.37], [1.04, 0.14, 8.56], [8.12, 10.38, 10.26], [5.29, 2.5, 9.43], [4.77, 9.84, 3.71], [9.05, 0.91, 7.8], [5.65, 1.57, 4.63], [7.75, 0.72, 5.52], [6.9, 3.04, 7.17], [4.01, 4.23, 7.25], [0.49, 6.68, 2.83], [3.51, 0.98, 9.77], [0.82, 3.49, 2.33], [4.96, 4.45, 3.3], [5.95, 7.18, 3.2], [2.14, 6.05, 8.19], [7.93, 5.5, 10.12], [5.2, 5.51, 0.84], [0.24, 6.7, 6.09], [6.39, 8.58, 5.79], [3.18, 6.95, 1.32], [10.04, 9.55, 1.78], [1.97, 7.99, 9.57]]}}, "density": {"method": "The volume that VASP's r²SCAN+rVV10 gave after the learned potential's quench.", "known_error": "It was 4% from the measured density (root mean square) in 45 oxide glasses and dense films.", "g_per_cm3": 2.86}, "thermal_conductivity": {"method": "Calculated by the harmonic theory of Allen and Feldman, in r²SCAN+rVV10 without spin, by our plane-wave PAW DFT code. That relaxed the cell's atoms again at its volume, to 0.003 eV/Å, and found its force constants by perturbation theory, at 500 eV and Γ. They were interpolated to 4×4×4 wavevectors, with the long-ranged forces of the Born charges. A mode's diffusivity sums its couplings to the others by the heat flux, and we gave that sum's delta function a Gaussian's standard deviation of 1.5 meV, which is four spacings of the lower half of the modes. The modes have Bose–Einstein statistics, and the structure is frozen at every temperature. Anharmonicity, the long free paths of sound waves, any electrons' heat and a film's interfaces are left out.", "known_error": "It usually reads low, and it failed its check on films. For about 55 bulk oxide glasses at room temperature, it gave a median 0.8 of the measured value, and 0.65 to 1.1 for eight in ten. About a quarter of those were measured as diffusivities, which we multiplied by our own heat capacities. For 19 oxide and nitride films the median was 0.8 too, but that range was 0.5 to 1.6, and it predicted the changes between one laboratory's films no better than assuming none. In–Zn and In–Ga–Zn oxides read 0.45 to 0.75, and no oxide of Hf or Zr could be checked. Other temperatures are nearly unchecked, and the cold values can be much lower still, as Si₃N₄'s was at 100 K.", "at_300_k_w_per_m_k": 1.03, "along_x_y_and_z_at_300_k_w_per_m_k": [1.07, 0.888, 1.12], "by_temperature_w_per_m_k": {"100 K": 0.438, "150 K": 0.659, "200 K": 0.821, "250 K": 0.939, "300 K": 1.03, "400 K": 1.15, "500 K": 1.22, "600 K": 1.26}}, "dielectric_response": {"method": "Perturbation theory in r²SCAN+rVV10 by our DFT code, on a shifted 2×2×2 mesh, with the ions' part from the harmonic modes at Γ. One soft mode can dominate that part in a cell.", "known_error": "These weren't themselves checked against measurements. In 356 oxide cells both constants were a median 2% above those of a method in VASP, whose static constant erred by about 25% against measured oxides. That one was 1.6 to 1.8 times too high for five of nine films with much La or Zr, and only 0.4 to 0.6 of the four highest measured constants, those of Nb₂O₅, SrTa₂O₆, LaLuO₃ and a bismuth borate.", "electronic_dielectric_constant": 3.51, "static_dielectric_constant": 9.4, "mean_born_charges_e": {"Al": 2.75, "Ca": 2.4, "N": -2.35, "O": -2.01, "Si": 3.08}}, "run_times": ["r²SCAN+rVV10 relaxation, perturbation theory with a field and Allen–Feldman sums in our DFT code (101 atoms): 405 s on 16 vCPUs (AMD EPYC)."]}